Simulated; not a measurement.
{"formula": "FeGe2", "space_group": "Fm-3m", "property": "surface energy and work function", "of": {"face": "(1 1 0)", "termination": "FeGe2, with FeGe2 at 2.05 Å beneath it as cut"}, "method": {"name": "r²SCAN on a slab", "program": "dft", "known_error": "In our r²SCAN tests on four faces of Fe and Ni, work functions were 0.25 to 1.0 eV too low, and Fe's mean surface energy matched measurement; other magnets' are untested."}, "notes": ["The slab was started in the crystal's magnetic order, and no other was tried at the face.", "The surface stress is rough: in our test on one face of a metal, it went from 0.8 to 1.9 N/m with the mesh and the thickness.", "The moments are sizes, for each element's outermost atoms, however deep those lie. Each is within a sphere whose radius is about 0.4 of its atom's shortest bond, so a change in that bond at the face changes the value by that alone.", "The cut breaks 17.0 Fe–Ge (2.50 Å) bonds per nm², for the two new faces together.", "The slab is bare and stoichiometric. A learned potential (PET-OMat) chose its cut and starting positions, from which r²SCAN relaxed it. A reconstruction may have been missed, and no other thickness was tried.", "The remaining notes are on the crystal's structure and ground state.", "r²SCAN puts the magnetic metals Cr, Fe and Co too low in energy beside many of their compounds, so one that has been made can seem unstable, most of all where that element is among its competing phases.", "r²SCAN can give a metal moments that are too large, or that the real one lacks, and can choose the wrong order."], "caution": "The crystal's structure or ground state is in some doubt; see the notes after the results.", "structure": {"cell": {"a": 5.78}, "sites": [["Fe", "4a", 0, 0, 0], ["Ge", "8c", 0.25, 0.25, 0.25]], "relaxed_in": "r²SCAN", "starting_structure": "a guess, made by putting other elements into a known structure and scaling its cell", "slab": {"atoms": 18, "thickness_A": 12.3, "surface_cell": {"a": 4.1, "b": 5.73, "gamma": 90.0}}}, "values": {"surface_energy_J_per_m2": 0.8, "work_function_eV": 4.55, "tensile_surface_stress_averaged_over_directions_N_per_m": 2.0, "outer_atoms_move_out_from_slab_middle_A": {"Fe": 0.01, "Ge": 0.06}, "moment_within_spheres_of_topmost_atoms_μB": {"Fe": 2.66}, "their_moment_within_spheres_in_the_crystal_μB": {"Fe": 2.26}}, "ground_state": {"method": "r²SCAN", "program": "dft", "energy_above_hull_meV_per_atom": 244, "magnetic_order": "antiferromagnetic"}, "notes_on_the_results": {"notes": ["Another cut of this face gives 0.83 J/m².", "The remaining notes are on the crystal's structure and ground state.", "Another structure of this formula, one from the Materials Project in space group I4/mcm, lies 115 meV per atom below the crystal.", "In its magnetic order, a distortion strains the crystal by up to 0.8%, which is averaged out in the structure that is given."]}, "run_times": {"this_property": ["The learned potential PET-OMat, first guess at the structure, which DFT may not use (6 atoms): 9 s on 4 vCPUs (AMD EPYC).", "The learned potential PET-OMat, screening and relaxations of candidate slabs, 3 runs (at most 96 atoms): from 44 s (1 face) to 3.5 min (7 faces) on 16 vCPUs, summing to 5.3 min.", "r²SCAN relaxation in a fixed cell, 4 runs (spin-polarised, cell with vacuum): from 28 s (18 atoms, 63 k-points, 5 steps) to 4.5 min (36 atoms, 30 k-points, 10 steps) on 16 vCPUs (AMD EPYC), summing to 6.8 min.", "r²SCAN single point, 8 runs (spin-polarised): from 18 s (12 atoms, 1,120 k-points) to 3.9 min (36 atoms, 56 k-points, cell with vacuum) on 16 vCPUs, summing to 9.2 min.", "Together these used 5.7 vCPU-hours.", "These runs were for 4 cuts of its faces together."]}}